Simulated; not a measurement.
{"formula": "TlScIn2Br6", "space_group": "R-3", "property": "band gap", "method": {"name": "HSE06, without phonons or spin–orbit coupling, but for the values that name the coupling", "program": "dft", "known_error": "In our tests on 150 semiconductors to which it gave 1 to 4 eV, HSE06 missed the measured gap by 0.3 eV on average, and was up to about 1 eV too narrow in ionic ones."}, "notes": ["The change that spin–orbit coupling makes to the gap is from HSE06 made self-consistent with it.", "In our tests on five halides of Tl or Pb, HSE06's gap with the coupling was 0.4 to 1.0 eV narrower than the measured one.", "Coordinates of k are in the reciprocal axes of the conventional cell."], "caution": "The crystal's structure or ground state is in some doubt; see the notes after the results.", "structure": {"cell": {"a": 8.406, "c": 16.696}, "sites": [["Tl", "3a", 0, 0, 0], ["Sc", "3b", 0, 0, 0.5], ["In", "6c", 0, 0, 0.2636], ["Br", "18f", 0.0349, 0.2706, 0.5923]], "relaxed_in": "r²SCAN+rVV10", "starting_structure": "a calculated one from the Alexandria database"}, "values": {"band_gap_eV": 3.24, "gap_type": "direct", "valence_top_at": "zone-boundary point k = (0, 0, 1.5)", "conduction_bottom_at": "zone-boundary point k = (0, 0, 1.5)", "least_direct_gap_eV": 3.24, "band_gap_with_spin_orbit_eV": 3.14, "least_direct_gap_with_spin_orbit_eV": 3.14}, "ground_state": {"method": "r²SCAN+rVV10", "program": "dft", "energy_above_hull_meV_per_atom": 39, "band_gap_eV": 2.74, "band_gap_with_spin_orbit_eV": 2.64, "magnetic_order": "none"}, "notes_on_the_results": {"notes": ["The remaining notes are on the crystal's structure and ground state.", "The crystal's relaxation moved far from the starting structure.", "The crystal's relaxation began in space group R3 with 10 atoms in the primitive cell, and ended within 0.03 Å of the higher symmetry of space group R-3."]}, "run_times": {"this_property": ["HSE06 single point with band energies, 2 runs (10 atoms): 14 s (16 k-points, bands at 2 k-points) and 28 s (3×3×3 k-mesh, bands at 4 k-points) on 16 vCPUs (Intel Xeon).", "HSE06+SOC single point with band energies (10 atoms, 16 k-points, bands at 2 k-points): 2.5 min on 16 vCPUs (AMD EPYC).", "Together these used 52 vCPU-minutes."]}}